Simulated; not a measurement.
{"series": "Reduction of Cu(III) with 2 × L, at a net charge of +1, to Cu(II), with no proton", "what_changes": "the ligand L", "about": "These values are gathered from the members' own records, and the series may have further members that aren't given here. A pair of members is compared in the methods that have both. The methods disagree on it if two put it in opposite orders, each by more than any stated margin, and it's otherwise too close to tell if one is within that margin. Signs are counted likewise. A percentage is null where the mean size is within the margin. Agreement between methods doesn't show that they're right.", "quantities": [{"quantity": "standard potential against the hydrogen electrode, in V, with no outer waters", "methods_and_checks": ["Single points in def2-TZVPD and SMD water, with any CCSD(T) in a local approximation (DLPNO) and near its basis limit, on B3LYP-D4's structures and vibrations of the lowest forms that a learned potential proposed, at 25 °C. Each species' form was chosen by ωB97M-V, allowing for outer waters, and so needn't be its lowest without them, or in another method. Against 76 potentials that were measured, or follow from measured constants, ωB97M-V's values with no outer waters were 0.47 V off on average (83% of their mean size), with a mean error of +0.43. The other methods' average misses were: PBE0-D3(BJ) 0.36, r²SCAN-D4 0.27, LC-ωPBE-D3(BJ) 0.44, CCSD(T) 0.29 (on 12). Between like-charged cases that differ only in the ion or the ligand, the 104 changes were off by 29% of their measured mean size, and 99% of the 83 of 0.2 V or more had the right sign. Within one oxidation state, the 46 changes were off by 18% of their measured mean size, and 100% of the 35 of 0.2 V or more had the right sign. The check of ωB97M-V, whose marks were 0.3 V, 50% and 85%, was missed."], "members": [{"member": "fluoride", "note": "[CuF₂(H₂O)₄]⁺ + e⁻ ⇌ [CuF₂(H₂O)₄]. Its record lists a doubt.", "ωB97M-V": 3.02, "PBE0-D3(BJ)": 2.66, "r²SCAN-D4": 1.93, "LC-ωPBE-D3(BJ)": 2.84}, {"member": "peroxide", "note": "[Cu(H₂O₂)(O₂)(H₂O)₄]⁺ + e⁻ ⇌ [Cu(HO₂)₂(H₂O)₃] + H₂O. For [Cu(H₂O₂)(O₂)(H₂O)₄]⁺: Its O₂ has a spin population of 1.2 in ωB97M-V, and so is largely a radical. The centre's oxidation state is only formal. Its record lists a doubt.", "ωB97M-V": 0.71, "PBE0-D3(BJ)": 0.44, "r²SCAN-D4": 0.35, "LC-ωPBE-D3(BJ)": 0.48}], "agreement": {"margin": 0.05, "all methods": {"on_each_member's_sign": {"agree": 2, "disagree": 0}, "on_each_pair's_order": {"agree": 1, "disagree": 0}}, "PBE0-D3(BJ) against ωB97M-V": {"on_each_member's_sign": {"agree": 2, "disagree": 0}, "on_each_pair's_order": {"agree": 1, "disagree": 0}, "mean_difference": -0.315, "mean_absolute_difference_as_percent_of_the_mean_size": 16.9, "mean_absolute_difference_in_changes_between_members_as_percent_of_their_mean_size": 3.9}, "r²SCAN-D4 against ωB97M-V": {"on_each_member's_sign": {"agree": 2, "disagree": 0}, "on_each_pair's_order": {"agree": 1, "disagree": 0}, "mean_difference": -0.725, "mean_absolute_difference_as_percent_of_the_mean_size": 38.9, "mean_absolute_difference_in_changes_between_members_as_percent_of_their_mean_size": 31.6}, "LC-ωPBE-D3(BJ) against ωB97M-V": {"on_each_member's_sign": {"agree": 2, "disagree": 0}, "on_each_pair's_order": {"agree": 1, "disagree": 0}, "mean_difference": -0.205, "mean_absolute_difference_as_percent_of_the_mean_size": 11.0, "mean_absolute_difference_in_changes_between_members_as_percent_of_their_mean_size": 2.2}}}]}